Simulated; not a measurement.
{"formula": "RbKAgBi", "space_group": "Amm2", "property": "band gap", "method": {"name": "HSE06, without phonons or spin–orbit coupling, but for the values that name the coupling", "program": "dft", "known_error": "In our tests on 56 compounds of Tl, Pb or Bi, HSE06 without spin–orbit coupling missed the measured gap by 0.5 eV on average, and was usually too wide."}, "notes": ["The change that spin–orbit coupling makes to the gap is from HSE06 made self-consistent with it.", "In our tests on 16 gaps under 4 eV, HSE06 with the coupling was 0.2 eV narrower than measured on average, and it can be 1 eV narrower in an ionic crystal.", "Coordinates of k are in the reciprocal axes of the conventional cell."], "values": {"band_gap_eV": 1.31, "gap_type": "indirect", "valence_top_at": "zone-boundary point k = (0, 1, 0)", "conduction_bottom_at": "Γ", "least_direct_gap_eV": 1.47, "least_direct_gap_at": "Γ", "band_gap_with_spin_orbit_eV": 1.0, "least_direct_gap_with_spin_orbit_eV": 1.24}, "structure": {"cell": {"a": 6.416, "b": 10.816, "c": 8.462}, "sites": [["Rb", "4d", 0, 0.1727, 0], ["K", "4e", 0.5, 0.1708, 0.3057], ["Ag", "4c", 0.2485, 0, 0.6495], ["Bi", "2a", 0, 0, 0.3811], ["Bi", "2b", 0.5, 0, 0.916]], "relaxed_in": "r²SCAN+rVV10", "starting_structure": "a calculated one from the Open Quantum Materials Database"}, "ground_state": {"method": "r²SCAN+rVV10", "program": "dft", "energy_above_hull_meV_per_atom": 5, "band_gap_eV": 1.13, "band_gap_with_spin_orbit_eV": 0.89, "magnetic_order": "none"}, "run_times": {"this_property": ["HSE06 single point with band energies, 2 runs (8 atoms): 14 s (3×3×3 k-mesh, bands at 2 k-points) and 31 s (75 k-points, bands at 5 k-points) on 16 vCPUs.", "HSE06+SOC single point with band energies (8 atoms, 3×3×3 k-mesh, bands at 2 k-points): 1.9 min on 16 vCPUs (AMD EPYC).", "Together these used 42 vCPU-minutes."]}}